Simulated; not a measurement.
{"formula": "Cr2FeB2", "space_group": "P4/mbm", "property": "orbital make-up of the electronic states", "method": {"name": "r²SCAN, with Löwdin's projections of the states", "program": "our DFT code", "known_error": "In our tests on 61 crystals, our DFT code and VASP agreed within 0.05 eV on a centre and 1 point on a share nine times in ten, but another choice of orbitals often changes a share by 10 to 60% of itself, and typically moves a centre by 0.1 eV, or by 0.3 for an early metal's d and 0.7 for a metal's p."}, "notes": ["Our DFT code projects the states on free atoms' orbitals, made orthogonal by Löwdin's method, and our own script averages over energy, so counts and shares are approximate.", "A shell's centre is the mean energy of the middle 80% of its filled states, over all its element's atoms, and its marks are the means around their 10% and 90% points. Its count includes its share of the bonds, so a formally empty shell has one too.", "Energies are from the Fermi level, and states are counted down to −12 eV, or −17 for Cr 3d and B 2p. A shell may have gaps between its marks, so its centre is a mean and needn't be a level. Weight in a distant band can pull a mark far out, and the centre too.", "Densities of states are of both spins, and are converged to about 5%, except beside narrow peaks and in dips. Those at the Fermi level are averaged over about 0.1 eV, so beside a steep edge they take in its tail.", "The rest of the states lies in shells that aren't named, such as most elements' outer s, or in no orbital, as between the atoms. Most metals' empty p shells aren't projected on, so their neighbours' counts and shares take in part of that weight.", "The remaining notes are on the crystal's structure and ground state.", "r²SCAN puts the magnetic metals Cr, Fe and Co too low in energy beside many of their compounds, so one that has been made can seem unstable, most of all where that element is among its competing phases.", "r²SCAN can give a metal moments that are too large, or that the real one lacks, and can choose the wrong order."], "caution": "The crystal's structure or ground state is in some doubt; see the notes after the results.", "values": {"filled_shells": {"Cr 3d": {"electrons_per_atom": 5.2, "centre_eV": -2.84, "lower_mark_eV": -6.4, "upper_mark_eV": -0.6}, "Fe 3d": {"electrons_per_atom": 6.6, "centre_eV": -3.29, "lower_mark_eV": -5.5, "upper_mark_eV": -1.2}, "B 2p": {"electrons_per_atom": 2.6, "centre_eV": -4.9, "lower_mark_eV": -8.6, "upper_mark_eV": -2.5}}, "states_at_the_fermi_level_per_eV_per_atom": 0.51, "mean_states_per_eV_per_atom_in_ranges_from_the_fermi_level": {"−1.5 to 0 eV": 0.57, "−0.3 to 0 eV": 0.46, "0 to 0.3 eV": 0.51, "0 to 1.5 eV": 0.97}, "shares_at_the_fermi_level_percent": {"Cr 3d": 78, "Fe 3d": 16, "B 2p": 4, "the rest": 2}, "states_at_the_fermi_level_per_eV_per_atom_of_its_element": {"Cr 3d": 0.99, "Fe 3d": 0.42, "B 2p": 0.052}}, "structure": {"cell": {"a": 5.508, "c": 2.896}, "sites": [["Cr", "4g", 0.1743, 0.6743, 0], ["Fe", "2b", 0, 0, 0.5], ["B", "4h", 0.3855, 0.8855, 0.5]], "relaxed_in": "r²SCAN", "starting_structure": "a calculated one from the Alexandria database"}, "ground_state": {"method": "r²SCAN", "program": "our DFT code", "energy_above_hull_meV_per_atom": 26, "magnetic_order": "antiferromagnetic"}, "notes_on_the_results": {"notes": ["Within 1.5 eV of the Fermi level the density of states, per eV and atom and averaged over about 0.1 eV, is highest (1.48) at +1.25 eV. Within 1.5 eV of the Fermi level it is lowest (0.30) at −0.35 eV.", "The remaining notes are on the crystal's structure and ground state.", "Against the structure on which the magnetic orders were first compared, the lowest one's relaxation strains the crystal by up to 1.2%."]}, "run_times": {"this_property": ["Our DFT code, r²SCAN single point with density of states (20 atoms, 294 k-points, 12×12×12 k-mesh for the density of states, spin-polarised): 80 s on 16 vCPUs (AMD EPYC)."]}}